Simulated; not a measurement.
{"property": "migration barrier of a dopant or an impurity", "host": "ZrN", "host_structure": "rock-salt", "guest": "P", "defect": "P on a site of N, paired with a vacancy of N", "definition": "The highest point of the lowest path that was found on which the guest can travel without end in at least one direction, counted from the defect's lowest form (a form is a relaxed local minimum). As for diffusion in equilibrium, the path needn't pass through that form, though a guest that starts there has to get out of it first. Only paths on which the vacancy stays within 4.6 Å of the guest's site count, so the path has any way that the vacancy needs round the guest as well as their exchange. At most one host atom may be on a site of another element, and it has to stay near the guest. It leaves out the energy to form the vacancy.", "method": "Plane-wave PAW DFT in our DFT code, on the host's r²SCAN lattice, with the supercell fixed and all atoms free. Forms were relaxed from many starts and joined by climbing-image elastic bands, in r²SCAN at 420 eV, in 128 sites with 2×2×2 k-points. In all it took 20 relaxations and 15 bands in r²SCAN. r²SCAN's barrier is from single points on the deciding structures, at 520 eV with 4×4×4 k-points. It has no spin polarisation. There is no zero-point, thermal, spin–orbit or added dispersion term.", "known_errors": "r²SCAN missed 10 measured activation energies of solutes in Cu and Al by 0.23 eV on average (at worst 0.56 too low). No other host was checked. The search can miss a lower form or path. A second one, with other random starts and twice the effort, moved 3 of 97 barriers by over 0.1 eV. VASP, on the same structures, came within 0.02 eV of 18 r²SCAN barriers of closed-shell defects in hosts with a gap, on average, and 0.11 at worst.", "migration_barrier_eV": {"r2SCAN": 3.83}, "r2SCAN_barrier_is_for_travel": "in all three dimensions", "highest_hop_in_which_the_guest_moves": {"top_over_the_lowest_form_eV": {"r2SCAN": 3.83}, "top_over_its_own_lower_end_in_r2SCAN_as_relaxed_eV": 3.91}, "directions": {"about": "These are r²SCAN's as relaxed, and those by extent count from form A. Directions and planes are in the conventional cell, and stand for their equivalents, which together may span more dimensions than one path does. All but the lowest had a lighter search, and so are upper bounds.", "r2SCAN_barriers_by_extent_of_travel_eV": {"in all three dimensions": 3.91}}, "path": {"about": "Structures and energies here are r²SCAN's as relaxed, before the final single points, and energies count from form A. A letter stands for all of a form's copies by symmetry, and a hop may be taken either way. Up to five of the lowest forms are listed, with those on the path. Other atoms than those named may lie well off their sites.", "forms": {"A": {"r2SCAN_energy_eV": 0.0, "is": "P on a site of N, with a site of N empty 4.6 Å from its own. Nearest to the guest are 6 Zr at 2.41 to 2.45 Å."}, "B": {"r2SCAN_energy_eV": 0.0, "is": "P on a site of N, with a site of N empty 3.2 Å from its own. Nearest to the guest are 6 Zr at 2.42 to 2.44 Å."}, "C": {"r2SCAN_energy_eV": 3.15, "is": "P on a site of N, with a site of N empty 3.2 Å from its own. Nearest to the guest are 6 Zr at 2.40 to 2.45 Å."}}, "hops": [{"hop": 1, "between": ["A", "B"], "largest_moves": "N by 3.3 Å", "r2SCAN_energies_along_it_eV": [0.0, 0.75, 1.99, 3.37, 3.42, 3.45, 3.75, 3.23, 1.98, 0.52, -0.02]}, {"hop": 2, "between": ["B", "B"], "largest_moves": "P by 3.1 Å", "r2SCAN_energies_along_it_eV": [0.0, 0.55, 1.98, 3.35, 3.91, 3.34, 1.97, 0.53, 0.02], "is_the_highest": true}], "a_sequence_of_hops_that_repeats": [1, 2, 1], "at_the_highest_saddle": "Nearest to the guest are 2 Zr at 2.22 Å and 4 Zr at 2.70 Å."}, "r2SCAN_as_relaxed_by_sites_in_the_supercell_eV": {"128": 3.92}, "structures": {"about": "The cells are the host's r²SCAN ones. The atoms are those within 4.5 Å of the guest, in Å from it, as r²SCAN relaxed them. The saddle needn't lie beside the lowest form.", "space_group": "Fm-3m (225)", "conventional_cell_ang": [[4.586, 0.0, 0.0], [0.0, 4.586, 0.0], [0.0, 0.0, 4.586]], "supercell_ang": [[0.0, 9.172, 9.172], [9.172, 0.0, 9.172], [9.172, 9.172, 0.0]], "lowest_form": ["P 0.00 0.00 0.00", "Zr 0.00 0.00 2.41", "Zr 0.00 2.43 -0.01", "Zr 2.43 0.00 -0.01", "Zr 0.01 -2.43 -0.01", "Zr -2.43 0.01 -0.01", "Zr 0.00 0.00 -2.45", "N 0.00 -2.33 2.29", "N -2.33 0.00 2.29", "N 2.33 0.00 2.29", "N 0.00 2.33 2.29", "N -2.32 -2.32 -0.02", "N 2.32 2.32 -0.02", "N 2.32 -2.32 -0.02", "N -2.32 2.32 -0.02", "N 0.00 -2.32 -2.33", "N -2.32 0.00 -2.33", "N 2.33 0.00 -2.33", "N 0.00 2.33 -2.33", "Zr -2.29 -2.29 2.28", "Zr 2.29 2.29 2.28", "Zr 2.29 -2.29 2.28", "Zr -2.29 2.29 2.28", "Zr 2.29 -2.29 -2.31", "Zr -2.29 2.29 -2.31", "Zr -2.29 -2.29 -2.31", "Zr 2.29 2.29 -2.31"], "highest_saddle": ["P 0.00 0.00 0.00", "Zr 1.57 -1.57 0.00", "Zr -1.57 1.57 0.00", "Zr -1.10 -1.10 2.21", "Zr 1.10 1.10 -2.21", "Zr -1.11 -1.11 -2.20", "Zr 1.11 1.11 2.20", "N -1.24 1.24 2.36", "N 1.24 -1.24 2.36", "N -1.24 1.24 -2.36", "N 1.24 -1.24 -2.36", "Zr 3.48 1.14 0.00", "Zr -1.14 -3.48 0.00", "Zr -3.48 -1.14 0.00", "Zr 1.14 3.48 0.00", "N -1.16 3.65 0.00", "N -3.65 1.16 0.00", "N 3.65 -1.16 0.00", "N 1.16 -3.65 0.00", "N -1.13 -3.44 2.29", "N -3.44 -1.13 2.29", "N 1.12 3.44 2.30", "N 3.44 1.12 2.30", "N 1.13 3.44 -2.29", "N 3.44 1.13 -2.29", "N -1.12 -3.44 -2.30", "N -3.44 -1.12 -2.30", "Zr -1.16 3.48 2.30", "Zr 3.48 -1.16 2.30", "Zr -3.48 1.16 -2.30", "Zr 1.16 -3.48 -2.30", "Zr -3.48 1.16 2.31", "Zr 1.16 -3.48 2.31", "Zr 3.48 -1.16 -2.31", "Zr -1.16 3.48 -2.31"]}, "warnings_in_any_run_including_those_set_aside": {"cutoff_below_recommended": "The cutoff of 420 eV is below the recommended 500 eV.", "neb_end_point": "The last end point has a residual force of 0.138 eV/Å, so the barrier from this end point is underestimated."}, "run_times": ["a stretch of the search, which is many r²SCAN relaxations and elastic bands, in our DFT code, 3 runs (127 atoms): 1,199 to 6,180 s each on 16 vCPUs (AMD EPYC).", "r²SCAN single point, at the higher cutoff and on the finer mesh, in our DFT code, 3 runs (127 atoms): 370 to 397 s each on 16 vCPUs (AMD EPYC)."]}